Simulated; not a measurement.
{"formula": "Ta3WMn2", "space_group": "P4/mmm", "property": "plasma frequency and Fermi velocity", "method": {"name": "r²SCAN", "program": "The DFT code and BoltzTraP2 26.3.1", "known_error": "In our tests on 28 metals, its plasma frequencies missed the measured ones by 13% in the median and were mostly too high, most of all in the magnets Fe and FeSn, at 1.7 and 2.6 times the measured."}, "notes": ["BoltzTraP2 interpolated the bands from 1360 irreducible k-points. The sums over the Fermi surface are at 300 K, without spin–orbit coupling. The plasma frequency is Drude's, unscreened. All electrons are taken to have one mean free path λ, which isn't calculated. Correlations that make electrons heavier are left out."], "structure": {"cell": {"a": 3.107, "c": 9.389}, "sites": [["Ta", "1a", 0, 0, 0], ["Ta", "2g", 0, 0, 0.3224], ["W", "1d", 0.5, 0.5, 0.5], ["Mn", "2h", 0.5, 0.5, 0.1601]], "relaxed_in": "r²SCAN", "starting_structure": "a calculated one from the Alexandria database"}, "values": {"plasma_frequency_eV": 4.93, "rms_fermi_velocity_1e5_m_per_s": 4.37, "resistivity_times_mean_free_path_1e-16_ohm_m2": 10.8, "lowest_plasma_frequency_eV": 4.19, "highest_plasma_frequency_eV": 5.26, "resistivity_times_mean_free_path_along_best_axis_1e-16_ohm_m2": 9.59, "resistivity_times_mean_free_path_along_worst_axis_1e-16_ohm_m2": 14.5}, "ground_state": {"method": "r²SCAN", "program": "dft", "energy_above_hull_meV_per_atom": 57, "magnetic_order": "none"}, "notes_on_the_results": {"notes": ["The plasma frequency is 5.26 eV in the ab plane and 4.19 along c, with a root mean square of 4.93. On their own k-mesh, these sums have 0.73 states per eV and atom at the Fermi level.", "The resistivity times λ is 9.59 × 10⁻¹⁶ Ω m² in the ab plane and 14.5 along c, with a harmonic mean of 10.8."]}, "run_times": {"this_property": ["r²SCAN single point with band energies, 5 runs (6 atoms, 486 k-points): from 9 s (bands at 90 k-points) to 20 s (bands at 320 k-points) on 4 vCPUs (AMD EPYC), summing to 77 s.", "r²SCAN single point with band energies, 2 runs (6 atoms, 486 k-points): 11 s (bands at 528 k-points) and 13 s (bands at 1,360 k-points) on 16 vCPUs (AMD EPYC).", "BoltzTraP2, band interpolation and Boltzmann transport, 4 runs (6 atoms, 5 bands): from 5 s (90 irreducible k-points) to 20 s (1,360 irreducible k-points) on 4 vCPUs (AMD EPYC), summing to 40 s.", "Together these used 14 vCPU-minutes."]}}